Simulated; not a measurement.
{"formula": "Zr6CoRh", "space_group": "I4/mmm", "property": "relaxed structure and formation energy", "method": {"name": "r²SCAN", "program": "dft", "known_error": "On magnetic metals in our tests, it missed measured formation enthalpies by 0.08 eV per atom and volumes by 2% on average. Its competing phases and elements may have used any of our builds. Put on one zero, their energies agreed within 0.13 meV per atom in nine of ten, but about one magnetic run in fifty ended in another state."}, "notes": ["A learned potential took the relaxation's first steps, and DFT finished it. No distortion of lower symmetry was looked for, except any that an order of spins or orbitals brings, so the crystal may be unstable against one.", "The hull is built from a list of measured and predicted phases of these elements, in the same method. Most of those were relaxed by a learned potential and then loosely by DFT, which in a few left the potential's cell as it was.", "In our tests the cohesive energies of 22 transition metals missed by 0.4 eV per atom on average, and a compound carries its elements' errors in proportion.", "The states at the Fermi level are averaged over about 0.1 eV.", "A label such as Zr1 counts that element's sites, in the structure's order.", "The formation energy is relative to ω-Zr (lower in r²SCAN than its usual form), ferromagnetic fcc Co (lower in r²SCAN than its usual form) and fcc Rh.", "Our list of phases has no other structure of this formula, so none was compared.", "r²SCAN puts the magnetic metals Cr, Fe and Co too low in energy beside many of their compounds, so one that has been made can seem unstable, most of all where that element is among its competing phases. In our tests, the formation energies of CoSb, Co₂P, Zr₂Co, HfCo₂, FeGe, FeSi and Cr₃Si lay about 0.1 to 0.2 eV per atom above measured ones, but those of Pt's alloys with Cr or Fe (CrPt₃, FePt, FePt₃ and Fe₃Pt) lay about as far below.", "r²SCAN can give a metal moments that are too large, or that the real one lacks, and can choose the wrong order."], "caution": "Some of these results are doubtful; see the notes after them.", "values": {"formation_energy_eV_per_atom": -0.272, "energy_above_hull_meV_per_atom": 29, "cohesive_energy_eV_per_atom": 5.81, "band_gap_eV": 0.0, "states_at_fermi_level_per_eV_per_atom": 0.68, "unenhanced_sommerfeld_coefficient_mJ_per_K2_per_mol_of_atoms": 1.61, "density_g_per_cm3": 7.34, "volume_Å3_per_atom": 20.06, "magnetic_order": "ferromagnetic", "kind_of_order_is_decided_in_this_method": false, "net_moment_μB_per_formula_unit": 1.35, "dimensions_of_bonding": 3, "is_polar": false, "nearest_neighbours_Å": {"Zr–Co": 2.82, "Zr–Rh": 2.82, "Zr–Zr": 3.13}, "neighbours": {"Zr1": "12 Zr (4 at 3.13, 4 at 3.16 and 4 at 3.27 Å)", "Zr2": "2 Co at 2.82 Å, 2 Rh at 2.82 Å and 9 Zr at 3.13 to 3.27 Å", "Co": "8 Zr at 2.82 Å and 4 Rh at 3.27 Å", "Rh": "8 Zr at 2.82 Å and 4 Co at 3.27 Å"}, "lowest_mixture_of_other_formulas": [{"formula": "Zr7Rh3", "space_group": "P6_3mc", "share_of_atoms": 0.417, "formation_energy_eV_per_atom": -0.532, "structure_is_from": "Alexandria"}, {"formula": "Zr", "share_of_atoms": 0.333}, {"formula": "ZrCo", "space_group": "Pm-3m", "share_of_atoms": 0.25, "formation_energy_eV_per_atom": -0.318, "structure_is_from": "the Materials Project"}], "energy_above_that_mixture_meV_per_atom": 29}, "structure": {"cell": {"a": 4.622, "c": 15.019}, "sites": [["Zr", "4e", 0, 0, 0.2488], ["Zr", "8g", 0, 0.5, 0.1079], ["Co", "2a", 0, 0, 0], ["Rh", "2b", 0, 0, 0.5]], "relaxed_in": "r²SCAN", "before_relaxation": {"source": "a calculated one from the Alexandria database", "space_group": "I4/mmm", "cell": {"a": 4.645, "c": 14.858}, "sites": [["Zr", "4e", 0, 0, 0.2493], ["Zr", "8g", 0, 0.5, 0.1081], ["Co", "2a", 0, 0, 0], ["Rh", "2b", 0, 0, 0.5]]}}, "notes_on_the_results": {"notes": ["The magnetic order is undecided, since the lowest states are too close to rank with confidence."]}, "run_times": {"relaxation_and_ground_state": ["The learned potential PET-OMat, first guess at the structure, which DFT may not use (8 atoms): 11 s on 4 vCPUs (Intel Xeon).", "r²SCAN single point, 5 runs (8 atoms): from 8 s (288 k-points, light settings) to 29 s (576 k-points, spin-polarised) on 4 vCPUs (AMD EPYC), summing to 79 s.", "r²SCAN single point, 5 runs (spin-polarised): from 13 s (16 atoms, 144 k-points, light settings) to 74 s (32 atoms, 144 k-points, light settings) on 16 vCPUs (AMD EPYC), summing to 2.5 min.", "r²SCAN relaxation, 2 runs (spin-polarised): 11 s (8 atoms, 243 k-points, 5 steps) and 31 s (16 atoms, 288 k-points, 4 steps) on 16 vCPUs (AMD EPYC).", "r²SCAN single point with band energies (8 atoms, 576 k-points, bands at 128 k-points, spin-polarised): 14 s on 16 vCPUs (AMD EPYC).", "Together these used 60 vCPU-minutes."]}}